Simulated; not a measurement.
{"formula": "Sc4Nb2Sn3N3", "space_group": "C2/c", "property": "relaxed structure and formation energy", "method": {"name": "r²SCAN", "program": "dft", "known_error": "On compounds other than oxides and halides in our tests, it missed measured formation enthalpies by 0.06 eV per atom and volumes by 1.6% on average. Its competing phases and elements may have used any of our builds. Put on one zero, their energies agreed within 0.13 meV per atom in nine of ten, but about one magnetic run in fifty ended in another state."}, "notes": ["A learned potential took the relaxation's first steps, and DFT finished it. No distortion of lower symmetry was looked for, except any that an order of spins or orbitals brings, so the crystal may be unstable against one.", "The values with spin–orbit coupling rest on a further run, with no atom moved. All the others leave it out.", "The hull is built from a list of measured and predicted phases of these elements, in the same method. Most of those were relaxed by a learned potential and then loosely by DFT, which in a few left the potential's cell as it was.", "In our tests the cohesive energies of 22 transition metals missed by 0.4 eV per atom on average, and a compound carries its elements' errors in proportion.", "The states at the Fermi level are averaged over about 0.1 eV.", "A label such as Sc1 counts that element's sites, in the structure's order.", "Our list of phases has no other structure of this formula, so none was compared."], "values": {"formation_energy_eV_per_atom": -1.185, "energy_above_hull_meV_per_atom": 93, "cohesive_energy_eV_per_atom": 5.61, "band_gap_eV": 0.0, "states_at_fermi_level_per_eV_per_atom": 0.37, "unenhanced_sommerfeld_coefficient_mJ_per_K2_per_mol_of_atoms": 0.87, "density_g_per_cm3": 6.47, "volume_Å3_per_atom": 16.34, "magnetic_order": "none", "formation_energy_with_spin_orbit_eV_per_atom": -1.185, "band_gap_with_spin_orbit_eV": 0.0, "states_at_fermi_level_with_spin_orbit_per_eV_per_atom": 0.37, "dimensions_of_bonding": 3, "is_polar": false, "nearest_neighbours_Å": {"Sc–N": 2.19, "Nb–N": 2.21, "Sc–Sn": 3.02}, "neighbours": {"Sc1 and Sc2": "3 N at 2.19 to 2.23 Å, 4 Nb at 2.95 to 3.32 Å, 5 Sc at 3.02 to 3.29 Å and 3 Sn at 3.02 to 3.04 Å", "Nb": "3 N at 2.21 Å, 1 Nb at 2.82 Å, 8 Sc at 2.95 to 3.32 Å and 3 Sn (2 at 3.02 and 1 at 3.03 Å)", "Sn1 and Sn2": "4 Sc at 3.02 to 3.04 Å, 2 Nb at 3.02 to 3.03 Å and 6 Sn at 3.11 to 3.37 Å [anticuboctahedron]", "N1": "2 Nb at 2.21 Å and 4 Sc (2 at 2.22 and 2 at 2.23 Å) [NNb₂Sc₄ octahedron, angles 83 to 97°]", "N2": "4 Sc (1 at 2.19, 1 at 2.20 and 2 at 2.23 Å) and 2 Nb at 2.21 Å [NSc₄Nb₂ octahedron, angles 79 to 97°]"}, "lowest_mixture_of_other_formulas": [{"formula": "ScN", "space_group": "Fm-3m", "share_of_atoms": 0.5, "formation_energy_eV_per_atom": -2.18, "structure_is_from": "the Materials Project"}, {"formula": "ScNb6Sn6", "space_group": "P6/mmm", "share_of_atoms": 0.361, "formation_energy_eV_per_atom": -0.305, "structure_is_by_analogy": true}, {"formula": "ScSn2", "space_group": "I4_1/amd", "share_of_atoms": 0.083, "formation_energy_eV_per_atom": -0.473, "structure_is_from": "the Materials Project"}, {"formula": "ScSn", "space_group": "I4_1/amd", "share_of_atoms": 0.056, "formation_energy_eV_per_atom": -0.695, "structure_is_by_analogy": true}], "energy_above_that_mixture_meV_per_atom": 93}, "structure": {"cell": {"a": 9.806, "b": 5.701, "c": 14.39, "beta": 102.86}, "sites": [["Sc", "8f", 0.111, 0.0841, 0.084], ["Sc", "8f", 0.2226, 0.0828, 0.416], ["Nb", "8f", 0.0552, 0.4202, 0.9231], ["Sn", "4e", 0, 0.8982, 0.25], ["Sn", "8f", 0.1587, 0.4229, 0.2502], ["N", "4c", 0.25, 0.25, 0], ["N", "8f", 0.0862, 0.2416, 0.5001]], "relaxed_in": "r²SCAN", "before_relaxation": {"source": "a calculated one from the Open Quantum Materials Database", "space_group": "C2/c", "cell": {"a": 9.791, "b": 5.684, "c": 14.514, "beta": 102.76}, "sites": [["Sc", "8f", 0.1112, 0.0831, 0.0843], ["Sc", "8f", 0.2219, 0.0836, 0.4157], ["Nb", "8f", 0.0567, 0.4175, 0.9218], ["Sn", "4e", 0, 0.9033, 0.25], ["Sn", "8f", 0.1599, 0.4241, 0.2499], ["N", "4c", 0.25, 0.25, 0], ["N", "8f", 0.0853, 0.2444, 0.5]]}}, "notes_on_the_results": {"notes": ["Through its 3 N, each Sc shares edges with 2 Sc and 1 Nb, and corners with 5 Sc (Sc–N–Sc 95 to 180°) and 4 Nb. Through its 3 N, Nb shares edges with 2 Sc and 1 Nb, and corners with 8 Sc and 1 Nb (Nb–N–Nb 180°). That count leaves out Sn.", "The formation energy is relative to hcp Sc (ferromagnetic in r²SCAN, unlike the real metal; the moments lower that metal by about 40 meV per Sc atom), bcc Nb, grey Sn and N₂ molecules.", "No lower state came from starting with parallel or opposed spins."]}, "run_times": {"relaxation_and_ground_state": ["The learned potential PET-MAD, first guess at the structure, which DFT may not use (24 atoms): 17 s on 4 vCPUs (AMD EPYC).", "r²SCAN single point (24 atoms, 24 k-points, spin-polarised): 22 s on 4 vCPUs (Intel Xeon).", "r²SCAN single point, 11 runs: from 9 s (24 atoms, 96 k-points, light settings) to 76 s (24 atoms, 100 k-points, spin-polarised, light settings) on 16 vCPUs, summing to 6.2 min.", "r²SCAN relaxation (24 atoms, 96 k-points, 6 steps): 34 s on 16 vCPUs (Intel Xeon).", "r²SCAN single point with band energies (24 atoms, 120 k-points, bands at 164 k-points): 56 s on 16 vCPUs (Intel Xeon).", "r²SCAN single point with density of states (24 atoms, 50 k-points, 400-point k-mesh for the density of states): 33 s on 16 vCPUs (Intel Xeon).", "r²SCAN+SOC single point with density of states (24 atoms, 50 k-points, 400-point k-mesh for the density of states): 2.0 min on 16 vCPUs (Intel Xeon).", "Together these used 2.8 vCPU-hours."]}}